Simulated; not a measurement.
{"formula": "RhAsO4", "space_group": "I4_1md", "property": "band gap under pressure", "method": {"name": "r²SCAN, from cells of slightly less and more volume with the shape and atoms relaxed, at 0 K", "program": "dft", "known_error": "In our tests of r²SCAN on nine mostly stiff crystals without moments, the gap's dE/d ln V was on average 1.0 eV from the measured one and its dE/dP 7 meV per GPa, though a soft crystal's error per GPa can be many times that."}, "caution": "Some of these results are doubtful; see the notes after them.", "values": {"gap_slope_with_pressure_meV_per_GPa": 7.4, "gap_slope_with_log_volume_eV": -1.65, "least_direct_gap_slope_with_log_volume_eV": -1.9, "hydrostatic_bulk_modulus_GPa": 223}, "structure": {"cell": {"a": 6.349, "c": 5.949}, "sites": [["Rh", "4a", 0, 0, 0], ["As", "4a", 0, 0, 0.4879], ["O", "8b", 0, 0.1876, 0.2619], ["O", "8b", 0, 0.1899, 0.7242]], "relaxed_in": "r²SCAN", "starting_structure": "a calculated one from the Materials Project"}, "ground_state": {"method": "r²SCAN", "program": "dft", "energy_above_hull_meV_per_atom": 0, "band_gap_eV": 0.25, "magnetic_order": "none"}, "notes_on_the_results": {"notes": ["With 1% less and more volume (steps of 0.01 in ln V), and the shape and atoms relaxed, the pressure changes by +2.29 and −2.17 GPa, which is a bulk modulus of 223 GPa. Each 1% of volume changes a by 0.41% and c by 0.17%.", "The r²SCAN gap changes by +18 meV when squeezed and by −15 meV when stretched, so dE/d ln V is −1.65 eV and dE/dP is 7.4 meV per GPa.", "The least direct gap changes by +20 meV when squeezed and by −18 meV when stretched, so its dE/d ln V is −1.90 eV and its dE/dP is 8.5 meV per GPa.", "Its elastic constants didn't settle whether the structure is mechanically stable, and these results are for it with its symmetry kept.", "The remaining notes are on the crystal's structure and ground state.", "In r²SCAN, a gap as narrow as this crystal's is often half the real one, or less."]}, "run_times": {"this_property": ["r²SCAN relaxation in a fixed cell, 5 runs (12 atoms, 7×7×7 k-mesh): from 8 s to 18 s (both of those: 2 steps) on 16 vCPUs (AMD EPYC), summing to 65 s.", "r²SCAN single point with band energies, 3 runs (12 atoms, 192 k-points, bands at 96 k-points): 21 to 23 s each on 4 vCPUs (AMD EPYC), summing to 67 s.", "Together these used 22 vCPU-minutes."]}}